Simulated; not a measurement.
{"subject": "A step of wet etching: the Si–Sn bond of SiH₃–SnH₃, attacked in water by F⁻, with 3 further water molecules", "context": "The cluster is a free molecule that stands for one site of SiGeSn, with no lattice to hold it. The etchant is met in ammonium fluoride and buffered HF. Clusters and etchants are crossed systematically, so this needn't be a workable etch, and one step's rate isn't a film's etch rate.", "cluster_smiles": "[SiH3:1][SnH3:2]", "etchant_smiles": "[F-:3]", "numbered_atoms": "1 is the centre, 2 leaves it, and 3 or an atom like it attacks. Protons on N, O, S and halogens are free to move, so the names are of the starting forms.", "total_charge": -1, "method": {"search": "A learned potential (OrbMol-v2), with a correction for the solvent that we fitted to DFT, searched at random for the complexes, intermediates and saddles, with protons passing directly or by way of the other molecules. It kept only paths on which the named etchant breaks the named bond, though a water may bind the centre too, and which leave the cluster's other bonds whole. So an attack by another of the molecules, on another bond or on a capping group may be faster. Most of that search ran on a quicker network that we taught to copy the potential, which then refined the lowest. All structures are closed shells, so no path by way of radicals, or of the solid's own electrons and holes, was searched.", "structures_and_vibrations": "B3LYP-D4 in PySCF, in a C-PCM continuum of water with SMD's radii (but at least 2 Å for metals), then converged the lowest candidates, followed each saddle downhill to both its ends by relaxations in short steps, and gave the vibrations, by differences of its forces. Its basis is def2-SVP on H to F, and def2-TZVP on heavier atoms without the main groups' f functions, with diffuse functions on N, chalcogens and halogens. Every structure, vibration and energy here is from DFT or beyond. ", "energies": "Final energies are single points by PySCF, in the def2-TZVPD basis with density fitting, in SMD's continuum of water at 25 °C, with SMD18's radii for Br and I and at least 2 Å for each metal. Elements past Kr have def2's scalar-relativistic core potentials, and there is no other relativity, no spin–orbit coupling and no counterpoise correction. The second continuum is C-PCM, with 1.2 times the van der Waals radii (1.32 Å for H, and at least 2.4 Å for metals) and no surface tensions. The values in a vacuum are on the same structures. There most ions with two or more negative charges don't bind their last electrons, which only the basis holds in. CCSD(T) is a composite estimate of its basis limit in a vacuum, with ωB97M-V's solvation energy added: Hartree–Fock in quadruple zeta, MP2's correlation extrapolated from triple and quadruple zeta (both by PySCF), and Psi4's DLPNO-CCSD(T) less its local MP2 in triple zeta, with its normal cut-offs, but for a tight one on pairs and looser ones on triples. The bases are jun-cc-pV(n+d)Z for H, B to F and Al to Cl, cc-pwCVnZ for the d block, and aug-cc-pwCVnZ less its highest diffuse shell for the heavier p block, with core potentials from Cu on. The d block's outer cores and the heavier p block's d shells are correlated, and other cores are frozen. On 14 small reactions of ours, the local approximation was 0.014 eV (0.6% of their mean size) from canonical CCSD(T) on average, and at most 0.04 eV (3%), and bound every complex a little too weakly.", "charges_and_bond_orders": "Charges, Wiberg's bond orders (both in intrinsic atomic orbitals) and frontier levels are ωB97M-V's in SMD. Atoms are numbered by their lines in that point's own structure, and angles are in degrees.", "free_energies": "A free energy adds to each method's energy the zero-point and thermal terms of a rigid rotor and harmonic oscillator, with Grimme's free-rotor entropy for soft modes, at 1 mol/L. Each state is the lowest arrangement that was found for it, with no symmetry number or entropy of conformers, so values are for one bond. Changes of conformer and of hydrogen bonds, the moves of protons away from an intermediate's centre or within the reactants' and products' complexes, and a metal's uptake of water are all taken to be fast.", "barriers_and_rates": "The barrier is the largest rise in free energy along the path, from the separate reactants, their complex, or any intermediate that is reached before that rise's top. B3LYP-D4, with estimated thermal terms, judges which minima off the path are so reached. But where such a minimum seemed deep enough to raise the barrier, and its way in lay within about 30 kJ/mol of that top, ωB97M-V at 25 °C settles it for all methods. Every method's barrier is along the path that is lowest by ωB97M-V, which needn't be its own lowest. Rates are Eyring's, with no tunnelling or recrossing. The continuum is that of pure water at 25 °C at every temperature, which is a rough stand-in for a hot or concentrated bath, and its own entropy is counted in the energy. Bringing molecules together costs a gas's entropy here, so a barrier from the separate reactants probably grows too fast with temperature, by roughly 15 kJ/mol in 100 K, and these rates give no reliable activation energy."}, "known_errors": "These calculations missed their check against measurements, in every method. On 31 measured rates of molecules in water, ωB97M-V's barriers are 13 kJ/mol (17%) off on average, which is over a hundredfold in rate. It orders 49 of 53 clearly different pairs of molecules' rates rightly, but its differences are about as far off as the measured ones are large. Against 19 etch rates of Si, Ge and their compounds, each taken as one site's barrier, it's 27 kJ/mol (30%) off, and orders only 16 of 21 clear pairs rightly, so it doesn't predict selectivities. Its 22 activation energies are 30 kJ/mol (51%) too low on average. No molecule tested an oxidation, fluoride's attack on Si, or any bond of Si or Ge but Si–O, and nothing tested HfO₂, ZrO₂, a low-k film or any III–V compound but AlN. In our own tests, three new searches in place of the one, with an earlier and less thorough way of following them up, moved 102 barriers by 4 kJ/mol (6%) on average, 13 of them by over 10, and by at most 26. Converging and vibrating the structures again in a triple-zeta basis on every atom moved 21 smaller cases' barriers by 1.2 kJ/mol (1.4%) on average, and by at most 4. The forces leave out the grid's response. Adding it, on a finer grid, moved 34 structures' free energies by 0.3 kJ/mol on average (0.4% of a typical barrier), and by at most 3.", "separate_reactants": {"about": "The zero of every level is the cluster alone at 1 mol/L, and the etchant together with its waters at 1 mol/L, each in the continuum.", "cluster": {"centre": "Si1", "centre's_charge": 0.31, "centre's_neighbours": [{"atoms": "Si1–Sn2", "group": "SnH₃, which leaves", "length_ang": 2.578, "bond_order": 0.99, "charge": 0.55}, {"atoms": "Si1–H3", "group": "H", "length_ang": 1.486, "bond_order": 0.97, "charge": -0.13, "angle_from_the_leaving_atom": 110}, {"atoms": "Si1–H4", "group": "H", "length_ang": 1.486, "bond_order": 0.97, "charge": -0.13, "angle_from_the_leaving_atom": 110}, {"atoms": "Si1–H5", "group": "H", "length_ang": 1.486, "bond_order": 0.97, "charge": -0.13, "angle_from_the_leaving_atom": 110}], "highest_filled_eV": -9.664, "lowest_empty_eV": 0.976}, "etchant_with_its_waters": {"molecules": "F⁻ + 3 H₂O", "highest_filled_eV": -11.043, "imaginary_modes_counted_as_real_per_cm": ["44i"]}}, "mechanism": "associative: the centre takes a new group, and the bond breaks afterwards", "lowest_path_found": [{"point": "the reactants' complex", "molecules": "SiSnH₆ + F⁻ + 3 H₂O", "free_energy_at_25_C_kJ_per_mol": {"ωB97M-V": 32.0, "PBE0-D3(BJ)": 30.6, "r²SCAN-D4": 31.5, "LC-ωPBE-D3(BJ)": 32.3, "CCSD(T)": 32.6, "ωB97M-V in C-PCM": 42.4}, "energy_without_thermal_terms_by_ωB97M-V_kJ_per_mol": -20.3, "centre": "Si1", "centre's_charge": 0.31, "centre's_neighbours": [{"atoms": "Si1–Sn2", "group": "SnH₃, which leaves", "length_ang": 2.577, "bond_order": 0.99, "charge": 0.54}, {"atoms": "Si1–H7", "group": "H", "length_ang": 1.484, "bond_order": 0.96, "charge": -0.13, "angle_from_the_leaving_atom": 111}, {"atoms": "Si1–H8", "group": "H", "length_ang": 1.487, "bond_order": 0.96, "charge": -0.13, "angle_from_the_leaving_atom": 110}, {"atoms": "Si1–H9", "group": "H", "length_ang": 1.486, "bond_order": 0.97, "charge": -0.13, "angle_from_the_leaving_atom": 111}], "imaginary_modes_counted_as_real_per_cm": ["30i"]}, {"point": "saddle 1", "what": "Between the two ends of its descents, Si1–F3 forms.", "unstable_mode_per_cm": "121i", "that_mode_mostly_changes": ["Si1–F3"], "free_energy_at_25_C_kJ_per_mol": {"ωB97M-V": 58.0, "PBE0-D3(BJ)": 59.7, "r²SCAN-D4": 54.5, "LC-ωPBE-D3(BJ)": 66.2, "CCSD(T)": 63.0, "ωB97M-V in C-PCM": 49.3}, "energy_without_thermal_terms_by_ωB97M-V_kJ_per_mol": -4.5, "centre": "Si1", "centre's_charge": 0.47, "centre's_neighbours": [{"atoms": "Si1–Sn2", "group": "SnH₃, which leaves", "length_ang": 2.63, "bond_order": 0.91, "charge": 0.41}, {"atoms": "Si1–F3", "group": "F", "length_ang": 2.311, "bond_order": 0.13, "charge": -0.69, "hydrogen_bonds_accepted": 2, "angle_from_the_leaving_atom": 180}, {"atoms": "Si1–H7", "group": "H", "length_ang": 1.478, "bond_order": 0.94, "charge": -0.14, "angle_from_the_leaving_atom": 101}, {"atoms": "Si1–H8", "group": "H", "length_ang": 1.478, "bond_order": 0.95, "charge": -0.14, "angle_from_the_leaving_atom": 101}, {"atoms": "Si1–H9", "group": "H", "length_ang": 1.478, "bond_order": 0.94, "charge": -0.14, "angle_from_the_leaving_atom": 100}]}, {"point": "intermediate 1", "what": "an adduct", "molecules": "SiSnH₆F⁻ + 3 H₂O", "free_energy_at_25_C_kJ_per_mol": {"ωB97M-V": 29.4, "PBE0-D3(BJ)": 33.2, "r²SCAN-D4": 27.9, "LC-ωPBE-D3(BJ)": 51.7, "CCSD(T)": 30.8, "ωB97M-V in C-PCM": 17.2}, "energy_without_thermal_terms_by_ωB97M-V_kJ_per_mol": -23.5, "centre": "Si1", "centre's_charge": 0.84, "centre's_neighbours": [{"atoms": "Si1–Sn2", "group": "SnH₃, which leaves", "length_ang": 3.044, "bond_order": 0.52, "charge": 0.03}, {"atoms": "Si1–F3", "group": "F", "length_ang": 1.733, "bond_order": 0.42, "charge": -0.61, "hydrogen_bonds_accepted": 2, "angle_from_the_leaving_atom": 180}, {"atoms": "Si1–H7", "group": "H", "length_ang": 1.474, "bond_order": 0.92, "charge": -0.17, "angle_from_the_leaving_atom": 83}, {"atoms": "Si1–H8", "group": "H", "length_ang": 1.474, "bond_order": 0.92, "charge": -0.17, "angle_from_the_leaving_atom": 83}, {"atoms": "Si1–H9", "group": "H", "length_ang": 1.474, "bond_order": 0.92, "charge": -0.17, "angle_from_the_leaving_atom": 83}], "imaginary_modes_counted_as_real_per_cm": ["41i"]}, {"point": "held point 1", "what": "No lower saddle was found for this part, in which Si1–Sn2 breaks. In its place this is the structure relaxed with Si1–Sn2 held apart, from which DFT falls to the bonded side when it's let go.", "force_left_on_that_bond_eV_per_ang": 0.12, "free_energy_at_25_C_kJ_per_mol": {"ωB97M-V": 36.4, "PBE0-D3(BJ)": 48.3, "r²SCAN-D4": 39.3, "LC-ωPBE-D3(BJ)": 65.4, "CCSD(T)": 34.4, "ωB97M-V in C-PCM": 25.9}, "energy_without_thermal_terms_by_ωB97M-V_kJ_per_mol": -5.1, "centre": "Si1", "centre's_charge": 1.08, "centre's_neighbours": [{"atoms": "Si1–Sn2", "group": "SnH₃, which leaves", "length_ang": 4.496, "bond_order": 0.04, "charge": -0.26}, {"atoms": "Si1–F3", "group": "F", "length_ang": 1.649, "bond_order": 0.58, "charge": -0.58, "hydrogen_bonds_accepted": 2, "angle_from_the_leaving_atom": 179}, {"atoms": "Si1–H7", "group": "H", "length_ang": 1.475, "bond_order": 0.93, "charge": -0.16, "angle_from_the_leaving_atom": 74}, {"atoms": "Si1–H8", "group": "H", "length_ang": 1.475, "bond_order": 0.93, "charge": -0.16, "angle_from_the_leaving_atom": 73}, {"atoms": "Si1–H9", "group": "H", "length_ang": 1.475, "bond_order": 0.93, "charge": -0.16, "angle_from_the_leaving_atom": 75}], "other_imaginary_modes_counted_as_real_per_cm": ["13i", "4i"]}, {"point": "intermediate 2", "what": "an intermediate with the bond broken and a new group on the centre", "molecules": "SiH₃F + SnH₃⁻ + 3 H₂O", "free_energy_at_25_C_kJ_per_mol": {"ωB97M-V": 30.1, "PBE0-D3(BJ)": 29.8, "r²SCAN-D4": 20.9, "LC-ωPBE-D3(BJ)": 57.0, "CCSD(T)": 32.2, "ωB97M-V in C-PCM": 24.3}, "energy_without_thermal_terms_by_ωB97M-V_kJ_per_mol": -30.3, "centre": "Si1", "centre's_charge": 0.94, "centre's_neighbours": [{"atoms": "Si1–Sn2", "group": "SnH₃, which leaves", "length_ang": 3.677, "bond_order": 0.11, "charge": 0.04}, {"atoms": "Si1–F3", "group": "F", "length_ang": 1.713, "bond_order": 0.46, "charge": -0.63, "hydrogen_bonds_accepted": 1, "angle_from_the_leaving_atom": 174}, {"atoms": "Si1–H7", "group": "H", "length_ang": 1.479, "bond_order": 0.92, "charge": -0.17, "angle_from_the_leaving_atom": 89}, {"atoms": "Si1–H8", "group": "H", "length_ang": 1.477, "bond_order": 0.92, "charge": -0.18, "angle_from_the_leaving_atom": 78}, {"atoms": "Si1–H9", "group": "H", "length_ang": 1.478, "bond_order": 0.91, "charge": -0.18, "angle_from_the_leaving_atom": 82}]}, {"point": "held point 2", "what": "No lower saddle was found for this part, in which Si1–O5 forms. In its place this is the structure relaxed with Si1–O5 held apart, from which DFT falls to the bonded side when it's let go.", "force_left_on_that_bond_eV_per_ang": 0.1, "free_energy_at_25_C_kJ_per_mol": {"ωB97M-V": 30.7, "PBE0-D3(BJ)": 39.7, "r²SCAN-D4": 32.1, "LC-ωPBE-D3(BJ)": 57.8, "CCSD(T)": 32.3, "ωB97M-V in C-PCM": 18.4}, "energy_without_thermal_terms_by_ωB97M-V_kJ_per_mol": -24.4, "centre": "Si1", "centre's_charge": 1.09, "centre's_neighbours": [{"atoms": "Si1–Sn2", "group": "SnH₃, which leaves", "length_ang": 4.394, "bond_order": 0, "charge": -0.21}, {"atoms": "Si1–F3", "group": "F", "length_ang": 1.637, "bond_order": 0.6, "charge": -0.6, "hydrogen_bonds_accepted": 0, "angle_from_the_leaving_atom": 119}, {"atoms": "Si1–O5", "group": "OH₂", "length_ang": 3.367, "bond_order": 0.04, "charge": -0.84, "hydrogen_bonds_accepted": 0, "angle_from_the_leaving_atom": 60}, {"atoms": "Si1–H7", "group": "H", "length_ang": 1.476, "bond_order": 0.92, "charge": -0.17, "angle_from_the_leaving_atom": 74}, {"atoms": "Si1–H8", "group": "H", "length_ang": 1.477, "bond_order": 0.92, "charge": -0.17, "angle_from_the_leaving_atom": 131}, {"atoms": "Si1–H9", "group": "H", "length_ang": 1.475, "bond_order": 0.92, "charge": -0.17, "angle_from_the_leaving_atom": 39}]}, {"point": "intermediate 3", "what": "an intermediate with the bond broken and a new group on the centre", "molecules": "SiH₅OF + SnH₃⁻ + 2 H₂O", "free_energy_at_25_C_kJ_per_mol": {"ωB97M-V": 23.2, "PBE0-D3(BJ)": 29.7, "r²SCAN-D4": 19.8, "LC-ωPBE-D3(BJ)": 52.0, "CCSD(T)": 29.2, "ωB97M-V in C-PCM": 8.4}, "energy_without_thermal_terms_by_ωB97M-V_kJ_per_mol": -39.5, "centre": "Si1", "centre's_charge": 1.06, "centre's_neighbours": [{"atoms": "Si1–Sn2", "group": "SnH₃, which leaves", "length_ang": 5.941, "bond_order": 0, "charge": -0.16}, {"atoms": "Si1–F3", "group": "F", "length_ang": 1.708, "bond_order": 0.48, "charge": -0.67, "hydrogen_bonds_accepted": 0, "angle_from_the_leaving_atom": 131}, {"atoms": "Si1–O5", "group": "OH₂", "length_ang": 2.088, "bond_order": 0.31, "charge": -0.74, "hydrogen_bonds_accepted": 0, "angle_from_the_leaving_atom": 52}, {"atoms": "Si1–H7", "group": "H", "length_ang": 1.479, "bond_order": 0.91, "charge": -0.2, "angle_from_the_leaving_atom": 108}, {"atoms": "Si1–H8", "group": "H", "length_ang": 1.479, "bond_order": 0.91, "charge": -0.2, "angle_from_the_leaving_atom": 108}, {"atoms": "Si1–H9", "group": "H", "length_ang": 1.479, "bond_order": 0.91, "charge": -0.2, "angle_from_the_leaving_atom": 34}], "imaginary_modes_counted_as_real_per_cm": ["44i"]}, {"point": "saddle 2", "what": "Between the two ends of its descents, H18 moves from O6 to Sn2.", "unstable_mode_per_cm": "1200i", "that_mode_mostly_changes": ["O6–H18", "Sn2–H18"], "free_energy_at_25_C_kJ_per_mol": {"ωB97M-V": 61.8, "PBE0-D3(BJ)": 65.4, "r²SCAN-D4": 52.1, "LC-ωPBE-D3(BJ)": 76.6, "CCSD(T)": 68.7, "ωB97M-V in C-PCM": 47.8}, "energy_without_thermal_terms_by_ωB97M-V_kJ_per_mol": 12.9, "centre": "Si1", "centre's_charge": 1.06, "centre's_neighbours": [{"atoms": "Si1–Sn2", "group": "SnH₄, which leaves", "length_ang": 4.435, "bond_order": 0, "charge": 0.21}, {"atoms": "Si1–F3", "group": "F", "length_ang": 1.745, "bond_order": 0.44, "charge": -0.69, "hydrogen_bonds_accepted": 0, "angle_from_the_leaving_atom": 137}, {"atoms": "Si1–O6", "group": "OH", "length_ang": 1.941, "bond_order": 0.4, "charge": -0.79, "hydrogen_bonds_accepted": 2, "angle_from_the_leaving_atom": 42}, {"atoms": "Si1–H7", "group": "H", "length_ang": 1.486, "bond_order": 0.9, "charge": -0.22, "angle_from_the_leaving_atom": 73}, {"atoms": "Si1–H8", "group": "H", "length_ang": 1.483, "bond_order": 0.9, "charge": -0.21, "angle_from_the_leaving_atom": 64}, {"atoms": "Si1–H9", "group": "H", "length_ang": 1.485, "bond_order": 0.9, "charge": -0.21, "angle_from_the_leaving_atom": 130}], "other_changing_bonds": [{"atoms": "Sn2–H18", "length_ang": 1.922, "bond_order": 0.65}, {"atoms": "O6–H18", "length_ang": 1.348, "bond_order": 0.29}], "other_imaginary_modes_counted_as_real_per_cm": ["5i"]}, {"point": "the products' complex", "molecules": "SiH₄OF⁻ + SnH₄ + 2 H₂O", "free_energy_at_25_C_kJ_per_mol": {"ωB97M-V": -16.6, "PBE0-D3(BJ)": 3.7, "r²SCAN-D4": -6.5, "LC-ωPBE-D3(BJ)": -5.9, "CCSD(T)": -8.6, "ωB97M-V in C-PCM": -14.7}, "energy_without_thermal_terms_by_ωB97M-V_kJ_per_mol": -70.2, "centre": "Si1", "centre's_charge": 1.06, "centre's_neighbours": [{"atoms": "Si1–Sn2", "group": "SnH₄, which leaves", "length_ang": 4.41, "bond_order": 0, "charge": 0.64}, {"atoms": "Si1–F3", "group": "F", "length_ang": 1.847, "bond_order": 0.37, "charge": -0.67, "hydrogen_bonds_accepted": 1}, {"atoms": "Si1–O6", "group": "OH", "length_ang": 1.802, "bond_order": 0.53, "charge": -0.93, "hydrogen_bonds_accepted": 1}, {"atoms": "Si1–H7", "group": "H", "length_ang": 1.492, "bond_order": 0.89, "charge": -0.22}, {"atoms": "Si1–H8", "group": "H", "length_ang": 1.492, "bond_order": 0.87, "charge": -0.23}, {"atoms": "Si1–H9", "group": "H", "length_ang": 1.486, "bond_order": 0.89, "charge": -0.22}]}], "barrier": {"at_25_C_kJ_per_mol": {"ωB97M-V": 61.8, "PBE0-D3(BJ)": 65.4, "r²SCAN-D4": 54.5, "LC-ωPBE-D3(BJ)": 76.6, "CCSD(T)": 68.7, "ωB97M-V in C-PCM": 49.3}, "range_over_the_methods_kJ_per_mol": 27.3, "that_range_as_percent_of_ωB97M-V's_barrier": 44, "by_ωB97M-V_it_runs": "from the separate reactants to saddle 2", "its_parts_by_ωB97M-V_kJ_per_mol": {"energy_in_a_vacuum": -69.9, "the_continuum": 82.8, "zero_point_energy": -1.9, "thermal_enthalpy": -2.6, "minus_T_times_entropy": 53.4}, "the_same_rise_by_the_structures'_B3LYP-D4_kJ_per_mol": 76.3}, "rates": [{"celsius": 25, "barrier_by_ωB97M-V_kJ_per_mol": 61.8, "log10_of_the_rate_per_second_with_1_mol_per_L_of_etchant": {"ωB97M-V": 2.0, "PBE0-D3(BJ)": 1.3, "r²SCAN-D4": 3.2, "LC-ωPBE-D3(BJ)": -0.6, "CCSD(T)": 0.7, "ωB97M-V in C-PCM": 4.2}, "log10_of_the_dilute_rate_constant_from_the_separate_reactants_by_ωB97M-V_L_per_mol_s": 2.0}, {"celsius": 80, "barrier_by_ωB97M-V_kJ_per_mol": 71.5, "log10_of_the_rate_per_second_with_1_mol_per_L_of_etchant": {"ωB97M-V": 2.3, "PBE0-D3(BJ)": 1.7, "r²SCAN-D4": 3.3, "LC-ωPBE-D3(BJ)": 0.1, "CCSD(T)": 1.3, "ωB97M-V in C-PCM": 4.1}}], "net_reaction": {"about": "That bond's reaction with the neutral reagent, between separate molecules in the continuum with no explicit water, each at 1 mol/L but for water, which is pure. Against eight measured equilibria, ωB97M-V's net reactions are 28 kJ/mol (109%) too favourable for the four in which HF replaces a borate's OH, and 6 (47%) off on average for the rest. Against the NBS tables (Wagman et al., J. Phys. Chem. Ref. Data 11, Suppl. 2, 1982), ωB97M-V in SMD hydrates a lone HF 14 kJ/mol (43%) too weakly, and a water 4 kJ/mol (16%) too strongly, which by itself makes the side with HF too high.", "smiles": "F + [SiH3][SnH3] >> F[SiH3] + [SnH4]", "free_energy_at_25_C_kJ_per_mol": {"ωB97M-V": -91.5, "PBE0-D3(BJ)": -72.4, "r²SCAN-D4": -87.2, "LC-ωPBE-D3(BJ)": -82.4, "CCSD(T)": -86.5, "ωB97M-V in C-PCM": -92.6}, "energy_without_thermal_terms_by_ωB97M-V_kJ_per_mol": -84.6}, "other_saddles_or_held_points": {"about": "These are the structures' own B3LYP-D4 energies, with no thermal terms, above the reactants' complex. None is on the paths above.", "list": [{"between": ["the reactants' complex", "intermediate 2"], "is_a_saddle": true, "energy_kJ_per_mol": 33.6, "changing_bonds_ang": ["Si–Sn 2.60", "Si–F 2.56"]}, {"between": ["intermediate 3", "an intermediate with the bond broken and a new group on the centre"], "is_a_saddle": true, "energy_kJ_per_mol": 40.6, "changing_bonds_ang": ["O–H 1.19", "O–H 1.23"]}, {"between": ["the products' complex", "an intermediate with the bond broken and a new group on the centre"], "is_a_saddle": true, "energy_kJ_per_mol": 62.6, "changing_bonds_ang": ["Sn–H 1.98", "O–H 1.27"]}]}, "starts_in_the_search": 8971, "series": ["MH₃–M′H₃, in which what changes is the elements M and M′", "SiH₃–SnH₃ with each etchant"], "structures_ang": {"the separate cluster": ["Si -0.126 -1.094 -0.735", "Sn 0.119 1.036 0.696", "H -1.520 -1.230 -1.232", "H 0.788 -1.042 -1.906", "H 0.206 -2.301 0.067", "H -0.261 2.438 -0.220", "H 1.726 1.204 1.277", "H -0.932 0.989 2.053"], "the reactants' complex": ["Si 0.835 0.873 1.699", "Sn 2.019 1.462 -0.512", "F -1.563 -1.524 -0.968", "O 0.806 -2.369 -0.345", "O -1.794 0.867 -1.942", "O -2.902 -1.521 1.251", "H -0.538 0.371 1.442", "H 0.740 2.081 2.560", "H 1.596 -0.169 2.437", "H 2.464 0.050 -1.385", "H 0.995 2.398 -1.526", "H 3.448 2.371 -0.229", "H 1.429 -1.727 -0.717", "H -0.096 -2.025 -0.601", "H -0.941 1.307 -1.813", "H -1.672 -0.049 -1.563", "H -2.447 -0.878 1.813", "H -2.381 -1.518 0.399"], "saddle 1": ["Si 1.183 0.087 0.741", "Sn 3.359 1.564 0.727", "F -0.732 -1.206 0.758", "O -1.035 -2.097 -1.653", "O -2.697 0.475 0.752", "O -3.049 -0.145 -1.978", "H 1.752 -1.239 0.418", "H 0.723 0.297 2.130", "H 0.405 0.750 -0.326", "H 3.114 3.244 1.092", "H 4.215 1.608 -0.782", "H 4.584 1.089 1.862", "H -0.217 -1.896 -2.131", "H -0.873 -1.781 -0.717", "H -1.950 -0.187 0.816", "H -3.395 0.128 1.326", "H -2.356 -0.841 -1.997", "H -3.033 0.149 -1.040"], "intermediate 1": ["Si -0.881 -0.607 0.918", "Sn -2.578 -0.383 3.435", "F 0.083 -0.734 -0.516", "O -0.317 0.646 -2.996", "O 2.780 -0.157 -0.910", "O 2.412 1.293 -3.228", "H -1.587 -1.893 0.776", "H 0.236 -0.518 1.877", "H -1.592 0.631 0.549", "H -4.360 -0.316 3.346", "H -2.543 -1.623 4.718", "H -2.439 0.997 4.558", "H -0.277 0.151 -2.158", "H 0.618 0.903 -3.158", "H 3.094 0.376 -0.163", "H 1.852 -0.376 -0.689", "H 2.859 0.823 -3.948", "H 2.640 0.785 -2.411"], "held point 1": ["Si -0.762 0.532 0.525", "Sn -4.232 1.992 2.982", "F 0.504 0.022 -0.400", "O 0.794 -1.051 -3.203", "O 3.110 -1.225 -0.038", "O 3.267 -2.220 -2.612", "H -1.976 -0.017 -0.108", "H -0.724 2.006 0.495", "H -0.528 -0.014 1.876", "H -5.250 0.981 4.073", "H -4.118 3.298 4.220", "H -5.693 2.749 2.244", "H 1.672 -1.472 -3.052", "H 0.586 -0.635 -2.352", "H 3.776 -0.555 0.181", "H 2.267 -0.738 -0.056", "H 3.311 -1.863 -1.692", "H 3.996 -1.789 -3.083"], "intermediate 2": ["Si 1.408 -0.976 -0.456", "Sn 2.286 2.576 -0.820", "F 0.817 -2.576 -0.298", "O -1.030 1.523 1.218", "O -1.921 -2.794 0.406", "O -2.643 -0.178 -0.232", "H 2.776 -1.326 -0.896", "H 0.440 -0.520 -1.476", "H 1.207 -0.567 0.949", "H 0.502 2.758 -0.557", "H 2.079 0.739 -0.648", "H 2.568 2.665 0.959", "H -0.414 1.979 0.599", "H -0.446 0.989 1.778", "H -2.191 -1.873 0.185", "H -0.973 -2.820 0.180", "H -2.053 0.438 0.269", "H -2.412 -0.036 -1.162"], "held point 2": ["Si -0.914 0.863 -2.091", "Sn 2.580 -0.391 0.260", "F -1.061 0.328 -3.630", "O -0.252 -2.522 0.980", "O -0.592 1.901 1.095", "O -2.007 -0.459 1.501", "H 0.041 1.987 -2.129", "H -2.264 1.292 -1.670", "H -0.415 -0.275 -1.298", "H 2.051 1.265 0.761", "H 4.287 -0.027 0.701", "H 2.828 0.155 -1.436", "H -0.473 -2.964 0.145", "H 0.600 -2.063 0.794", "H 0.345 1.643 1.000", "H -1.067 1.056 1.270", "H -1.400 -1.220 1.326", "H -2.287 -0.570 2.422"], "intermediate 3": ["Si -0.154 -1.404 -2.144", "Sn 1.093 2.896 1.762", "F 0.244 -1.555 -3.798", "O 1.483 -1.118 1.481", "O -0.679 -1.294 -0.126", "O -2.160 0.895 0.420", "H 0.551 -2.628 -1.704", "H -1.620 -1.427 -2.336", "H 0.509 -0.098 -1.939", "H -0.677 2.506 1.876", "H 1.171 2.152 0.120", "H 1.500 1.298 2.526", "H 1.489 -0.194 1.827", "H 2.291 -1.180 0.947", "H 0.114 -1.237 0.474", "H -1.233 -0.492 0.082", "H -1.571 1.499 0.932", "H -2.349 1.380 -0.399"], "saddle 2": ["Si -0.708 -1.844 1.578", "Sn 2.364 0.755 -0.290", "F -1.174 -2.327 3.189", "O -0.745 2.942 -1.460", "O -2.047 0.493 -1.265", "O -0.228 -1.235 -0.201", "H 0.592 -2.557 1.669", "H -0.790 -0.402 1.916", "H -1.865 -2.542 0.962", "H 3.267 1.049 1.182", "H 2.019 2.421 -0.739", "H 3.690 0.444 -1.391", "H 0.176 2.762 -1.203", "H -2.779 0.532 -0.632", "H -1.411 -0.163 -0.879", "H -1.198 2.070 -1.373", "H -0.026 -1.954 -0.824", "H 0.863 -0.445 -0.241"], "the products' complex": ["Si 1.076 -1.413 0.643", "Sn -1.233 2.065 -0.781", "F 2.551 -0.412 0.160", "O -2.510 -0.858 1.841", "O 2.652 1.302 -1.878", "O -0.357 -2.346 1.212", "H 1.947 -2.618 0.527", "H 0.412 -0.917 -0.598", "H 1.031 -0.609 1.893", "H -0.316 1.839 -2.211", "H -0.207 2.007 0.584", "H -2.017 3.587 -0.854", "H -2.594 -0.225 1.111", "H -2.415 0.829 -0.677", "H 1.734 1.564 -2.045", "H 2.590 0.667 -1.125", "H -1.718 -1.411 1.596", "H -0.628 -3.049 0.602"]}, "run_times": ["search by a learned potential (OrbMol-v2) plus a model of solvation, 2 runs (10 to 18 atoms): 170 to 1,137 s each on 16 vCPUs (AMD EPYC, Intel Xeon).", "convergence of saddles, with the descents to their ends, by B3LYP-D4 in C-PCM water, in PySCF, 9 runs (18 atoms): 290 to 872 s each on 4 vCPUs (AMD EPYC, Intel Xeon).", "relaxation of the lowest candidates by B3LYP-D4 in C-PCM water, in PySCF, 10 runs (2 to 18 atoms): 12 to 601 s each on 4 vCPUs (AMD EPYC, Intel Xeon).", "vibrations by B3LYP-D4 in C-PCM water, in PySCF, 9 runs (18 atoms): 151 to 245 s each on 16 vCPUs (AMD EPYC, Intel Xeon).", "def2-TZVPD single points in PySCF, in four functionals in SMD water, and in ωB97M-V also in C-PCM and a vacuum, 17 runs (2 to 18 atoms): 11 to 467 s each on 4 vCPUs (AMD EPYC, Intel Xeon).", "search by a learned potential (OrbMol-v2) plus a model of solvation, 4 runs (2 to 8 atoms): 11 to 18 s each on 4 vCPUs (AMD EPYC).", "vibrations by B3LYP-D4 in C-PCM water, in PySCF, 5 runs (2 to 10 atoms): 7 to 75 s each on 4 vCPUs (AMD EPYC, Intel Xeon)."]}